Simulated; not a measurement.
{"formula": "K2RuONCl5", "space_group": "Pnma", "property": "relaxed structure and formation energy", "method": {"name": "r²SCAN", "program": "dft", "known_error": "On oxides and halides in our tests, it missed measured formation enthalpies by 0.07 eV per atom and volumes by 1% on average. Its competing phases and elements may have used any of our builds. Put on one zero, their energies agreed within 0.13 meV per atom in nine of ten, but about one magnetic run in fifty ended in another state."}, "notes": ["A learned potential took the relaxation's first steps, and DFT finished it. No distortion of lower symmetry was looked for, except any that an order of spins or orbitals brings, so the crystal may be unstable against one.", "The hull is built from a list of measured and predicted phases of these elements, in the same method. Most of those were relaxed by a learned potential and then loosely by DFT, which in a few left the potential's cell as it was.", "In our tests the cohesive energies of 22 transition metals missed by 0.4 eV per atom on average, and a compound carries its elements' errors in proportion.", "A label such as Cl1 counts that element's sites, in the structure's order.", "The gap of a halide in r²SCAN is typically 25 to 35% too narrow, by our tests."], "structure": {"cell": {"a": 13.225, "b": 10.395, "c": 6.977}, "sites": [["K", "8d", 0.1458, 0.0013, 0.1446], ["Ru", "4c", 0.1071, 0.25, 0.674], ["O", "4c", 0.451, 0.25, 0.1091], ["N", "4c", 0.0089, 0.25, 0.5119], ["Cl", "4c", 0.0041, 0.25, 0.9554], ["Cl", "4c", 0.2227, 0.25, 0.4091], ["Cl", "4c", 0.2513, 0.25, 0.8777], ["Cl", "8d", 0.112, 0.0206, 0.6847]], "relaxed_in": "r²SCAN", "before_relaxation": {"source": "a measured one from the Crystallography Open Database", "space_group": "Pnma", "cell": {"a": 13.126, "b": 10.328, "c": 6.838}, "sites": [["K", "8d", 0.1451, 0.0005, 0.1473], ["Ru", "4c", 0.1078, 0.25, 0.6699], ["O", "4c", 0.4461, 0.25, 0.1141], ["N", "4c", 0.007, 0.25, 0.5047], ["Cl", "4c", 0.0028, 0.25, 0.9533], ["Cl", "4c", 0.2238, 0.25, 0.4035], ["Cl", "4c", 0.251, 0.25, 0.8792], ["Cl", "8d", 0.1118, 0.0206, 0.6788]]}}, "values": {"formation_energy_eV_per_atom": -1.346, "energy_above_hull_meV_per_atom": 0, "cohesive_energy_eV_per_atom": 3.56, "band_gap_eV": 2.16, "gap_is_direct": true, "least_direct_gap_eV": 2.16, "density_g_per_cm3": 2.68, "volume_Å3_per_atom": 23.98, "magnetic_order": "none", "dimensions_of_bonding": 3, "is_polar": false, "nearest_neighbours_Å": {"O–N": 1.14, "Ru–N": 1.72, "Ru–Cl": 2.38, "K–Cl": 3.22}, "neighbours": {"K": "10 Cl at 3.22 to 3.80 Å", "Ru": "1 N at 1.72 Å and 5 Cl (1 at 2.38, 3 at 2.39 and 1 at 2.40 Å) [RuNCl₅ octahedron, uneven bonds, angles 87 to 96°]", "O": "1 N at 1.14 Å", "N": "1 O at 1.14 Å and 1 Ru at 1.72 Å (O–N–Ru 173°)", "Cl1, Cl2, Cl3 and Cl4": "1 Ru at 2.38 to 2.40 Å and 4 K at 3.22 to 3.80 Å"}, "shortest_distances_of_other_pairs_Å": {"K–O": 4.04, "K–N": 4.07}, "lowest_mixture_of_other_formulas": [{"formula": "K2RuCl6", "space_group": "I4/mmm", "share_of_atoms": 0.45, "formation_energy_eV_per_atom": -1.482, "structure_is_from": "the Materials Project"}, {"formula": "K4Ru2OCl10", "space_group": "I4/mmm", "share_of_atoms": 0.34, "formation_energy_eV_per_atom": -1.555, "structure_is_from": "the Materials Project"}, {"formula": "KNO3", "space_group": "Pnma", "share_of_atoms": 0.1, "formation_energy_eV_per_atom": -1.059, "structure_is_from": "the Materials Project"}, {"formula": "N2", "space_group": "Pa-3", "share_of_atoms": 0.08, "formation_energy_eV_per_atom": -0.016, "structure_is_from": "the Materials Project"}, {"formula": "RuO2", "space_group": "P4_2/mnm", "share_of_atoms": 0.03, "formation_energy_eV_per_atom": -1.193, "structure_is_from": "the Materials Project"}], "energy_above_that_mixture_meV_per_atom": -7}, "measured": ["Measured at 100 K: a = 13.126 Å, b = 10.328 Å and c = 6.838 Å (Mikhailov et al., Physical Chemistry Chemical Physics, 2024; COD 7248595). The relaxed volume is 3.5% larger. In the measured cell, the relaxed fractional coordinates put every atom within 0.08 Å of its measured place.", "Measured: volume 23.17 Å³/atom (100 K, diffraction)."], "notes_on_the_results": {"notes": ["The formation energy is relative to bcc K, hcp Ru, O₂ molecules, N₂ molecules and Cl₂ molecules.", "No other structure of this formula was found to lie lower.", "The relaxed crystal is itself among the listed phases, one from the Materials Project, and the Materials Project or the COD lists a sample in its space group.", "No moments survive from a start with parallel spins.", "The band gap is direct, at a point near k = (0, 0, 0.07). The conduction bands are as low at a point near k = (0, 0.17, 0.17), to within 0.01 eV. Here k is in the reciprocal axes of the conventional cell."]}, "run_times": {"relaxation_and_ground_state": ["The learned potential PET-MAD, first guess at the structure, which DFT may not use (40 atoms): 11 s on 4 vCPUs (Intel Xeon).", "r²SCAN single point, 2 runs (40 atoms): 17 s (12 k-points, spin-polarised) and 22 s (54 k-points) on 16 vCPUs (AMD EPYC).", "r²SCAN relaxation (40 atoms, 12 k-points, 8 steps): 31 s on 16 vCPUs (AMD EPYC).", "r²SCAN single point with band energies, 2 runs (40 atoms, 12 k-points): 18 s (bands at 15 k-points) and 31 s (bands at 40 k-points) on 16 vCPUs (AMD EPYC).", "Together these used 32 vCPU-minutes."]}}